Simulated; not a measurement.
{"formula": "Sr2ScRuO6", "space_group": "C2/m", "property": "relaxed structure and formation energy", "method": {"name": "r²SCAN", "program": "dft", "known_error": "On oxides and halides in our tests, it missed measured formation enthalpies by 0.07 eV per atom and volumes by 1% on average. Its competing phases and elements may have used one too. Put on one zero, their energies agreed within 0.13 meV per atom in nine of ten, but about one magnetic run in fifty ended in another state."}, "notes": ["A learned potential took the relaxation's first steps, and DFT finished it. No distortion of lower symmetry was looked for, except any that an order of spins or orbitals brings, so the crystal may be unstable against one.", "The hull is built from a list of measured and predicted phases of these elements, in the same method. Most of those were relaxed by a learned potential and then loosely by DFT, which in a few left the potential's cell as it was.", "In our tests the cohesive energies of 22 transition metals missed by 0.4 eV per atom on average, and a compound carries its elements' errors in proportion.", "A label such as O1 counts that element's sites, in the structure's order.", "The formation energy is relative to fcc Sr (ferromagnetic in r²SCAN, unlike the real metal; the moments lower that metal by about 8 meV per Sr atom), hcp Sc (ferromagnetic in r²SCAN, unlike the real metal; the moments lower that metal by about 40 meV per Sc atom), hcp Ru and O₂ molecules.", "Our list of phases has no other structure of this formula, so none was compared.", "Its gap is called direct or indirect in the zone of the magnetic cell, which is twice as large as the crystal's primitive cell and folds its bands.", "The calculation leaves out spin–orbit coupling, which is strong on Ru, and can change or remove the moments, and with them the order and any gap.", "r²SCAN can choose the wrong magnetic order, or give one to a crystal that really has none."], "caution": "Some of these results are doubtful; see the notes after them.", "structure": {"cell": {"a": 9.744, "b": 5.624, "c": 5.665, "beta": 125.4}, "sites": [["Sr", "4i", 0.2494, 0, 0.7463], ["Sc", "2a", 0, 0, 0], ["Ru", "2d", 0, 0.5, 0.5], ["O", "4i", 0.2583, 0, 0.2051], ["O", "8j", 0.0279, 0.2572, 0.2866]], "relaxed_in": "r²SCAN", "before_relaxation": {"source": "a calculated one, made by putting other elements into a structure from the Materials Project or the Crystallography Open Database and relaxing it with the learned potential PET-OMat", "space_group": "C2/m", "cell": {"a": 9.824, "b": 5.67, "c": 5.724, "beta": 125.42}, "sites": [["Sr", "4i", 0.2489, 0, 0.7452], ["Sc", "2a", 0, 0, 0], ["Ru", "2d", 0, 0.5, 0.5], ["O", "4i", 0.2581, 0, 0.2028], ["O", "8j", 0.0292, 0.2571, 0.2879]]}}, "values": {"formation_energy_eV_per_atom": -2.773, "energy_above_hull_meV_per_atom": 0, "cohesive_energy_eV_per_atom": 5.87, "band_gap_eV": 0.78, "gap_is_direct": false, "least_direct_gap_eV": 1.05, "density_g_per_cm3": 5.48, "volume_Å3_per_atom": 12.65, "magnetic_order": "antiferromagnetic", "kind_of_order_is_decided_in_this_method": true, "net_moment_μB_per_formula_unit": 0.0, "dimensions_of_bonding": 3, "is_polar": false, "nearest_neighbours_Å": {"Ru–O": 1.94, "Sc–O": 2.07, "Sr–O": 2.55}, "neighbours": {"Sr": "12 O at 2.55 to 3.12 Å [SrO₁₂ cuboctahedron]", "Sc": "6 O at 2.07 Å [ScO₆ octahedron]", "Ru": "6 O at 1.94 Å [RuO₆ octahedron]", "O1": "1 Ru at 1.94 Å, 1 Sc at 2.07 Å (Ru–O–Sc 163°) and 4 Sr (1 at 2.55, 2 at 2.83 and 1 at 3.12 Å)", "O2": "1 Ru at 1.94 Å, 1 Sc at 2.07 Å (Ru–O–Sc 167°) and 4 Sr at 2.65 to 3.00 Å"}, "shortest_distances_of_other_pairs_Å": {"Sr–Ru": 3.44, "Sr–Sc": 3.45, "Sr–Sr": 3.96, "Sc–Ru": 3.97}, "lowest_mixture_of_other_formulas": [{"formula": "Sr4Ru2O9", "space_group": "P321", "share_of_atoms": 0.75, "formation_energy_eV_per_atom": -2.319, "structure_is_from": "the Materials Project"}, {"formula": "Sc2O3", "space_group": "Ia-3", "share_of_atoms": 0.25, "formation_energy_eV_per_atom": -3.857, "structure_is_from": "the Materials Project"}], "energy_above_that_mixture_meV_per_atom": -70}, "notes_on_the_results": {"notes": ["Through its 12 O, Sr shares faces with 6 Sr, 4 Sc and 4 Ru, and corners with 12 Sr. Through its 6 O, Sc shares faces with 8 Sr, and corners with 6 Ru. Through its 6 O, Ru shares faces with 8 Sr, and corners with 6 Sc.", "The relaxed crystal is itself among the listed phases, one from OQMD.", "In its magnetic order, a distortion shifts atoms by up to 0.05 Å, which is averaged out in the structure that is given.", "Without a U, the gap in r²SCAN of a compound with moments on an open d shell can be several times too narrow."]}, "run_times": {"relaxation_and_ground_state": ["r²SCAN single point, 7 runs (10 atoms): from 9 s (5×5×5 k-mesh, light settings) to 13 s (120 k-points, spin-polarised, light settings) on 4 vCPUs (AMD EPYC), summing to 81 s.", "r²SCAN single point, 9 runs (spin-polarised): from 6 s (20 atoms, 60 k-points, light settings) to 20 s (20 atoms, 150 k-points) on 16 vCPUs (AMD EPYC), summing to 1.7 min.", "r²SCAN relaxation, 2 runs (spin-polarised): 11 s (10 atoms, 5×5×5 k-mesh, 5 steps) and 39 s (20 atoms, 150 k-points, 6 steps) on 16 vCPUs (AMD EPYC).", "r²SCAN single point with band energies, 2 runs (20 atoms, 150 k-points, spin-polarised): 27 s (bands at 74 k-points) and 48 s (bands at 276 k-points) on 16 vCPUs (AMD EPYC).", "Together these used 66 vCPU-minutes."]}}